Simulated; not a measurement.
{"formula": "CrCoRh6", "space_group": "P4/mmm", "property": "vacancy", "of": {"defect": "Co vacancy", "charge": 0}, "method": {"name": "r²SCAN supercell, relaxed in a fixed cell", "program": "dft", "known_error": "In 25 pure metals the vacancy's energy was 0.3 eV from the measured one on average and up to 1.1 eV off; no alloy or metallic compound was checked, and of magnetic compounds only two oxides, whose O vacancies were 0.3 and 0.9 eV too high."}, "notes": ["It is in an antiferromagnetic supercell of 64 atoms that repeats every 10.6 Å.", "In the compound the chemical potential of Co is at most its element's, and wherever it is lower, the vacancy costs less by as much.", "The remaining notes are on the crystal's structure and ground state.", "r²SCAN puts the magnetic metals Cr, Fe and Co too low in energy beside many of their compounds, so one that has been made can seem unstable, most of all where that element is among its competing phases.", "r²SCAN can give a metal moments that are too large, or that the real one lacks, and can choose the wrong order."], "values": {"formation_energy_with_its_atom_put_in_its_element_eV": 1.62, "the_same_with_no_atom_moved_eV": 1.64, "element_as": "ferromagnetic fcc Co (space group Fm-3m, lower in r²SCAN than its usual form)", "change_of_net_moment_muB": 4.0}, "structure": {"cell": {"a": 5.338, "c": 3.753}, "sites": [["Cr", "1a", 0, 0, 0], ["Co", "1c", 0.5, 0.5, 0], ["Rh", "2f", 0, 0.5, 0], ["Rh", "4k", 0.2497, 0.2497, 0.5]], "relaxed_in": "r²SCAN", "starting_structure": "a calculated one from the Alexandria database"}, "ground_state": {"method": "r²SCAN", "program": "dft", "energy_above_hull_meV_per_atom": 19, "magnetic_order": "antiferromagnetic"}, "notes_on_the_results": {"notes": ["Relaxing moves the nearest atoms: 12 Rh by 0.01 Å inwards.", "A learned potential (PET-OMat) gave DFT its first guess, and found no other low minimum by pushing the atoms around this vacancy."]}, "run_times": {"this_property": ["The learned potential PET-OMat, relaxations of a supercell with a vacancy (63 atoms, 1 defect position): 31 s on 16 vCPUs (AMD EPYC).", "r²SCAN relaxation in a fixed cell, 2 runs (16 k-points, spin-polarised, 4 steps): 38 s (63 atoms) and 67 s (64 atoms) on 16 vCPUs.", "r²SCAN single point, 3 runs (spin-polarised): from 29 s (63 atoms, 16 k-points) to 7.2 min (63 atoms, 192 k-points) on 16 vCPUs, summing to 8.4 min.", "r²SCAN single point (16 atoms, 64 k-points, spin-polarised): 31 s on 4 vCPUs (Intel Xeon).", "Together these used 2.9 vCPU-hours.", "Its runs, timed or not, include those on the perfect crystal, but not any shared ones behind its element's energy."]}}